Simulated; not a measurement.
{"formula": "Ba2CoNbO6", "space_group": "I4/mmm", "property": "refractive index and optical absorption", "method": {"name": "r²SCAN+U by independent particles, moved to HSE06's gap, without excitons, local fields, phonons or spin–orbit coupling", "program": "dft", "known_error": "We have no test on magnets, and in our tests on 54 other crystals with direct gaps over 1.2 eV, it missed the refractive index measured below the gap by 3% on average."}, "notes": ["In a magnet one shift for all transitions is crude, and those within an ion's own shell, which colour many such crystals, are missing.", "The onsets share the error of HSE06's gap. In our tests on 44 magnetic insulators of 3d metals, HSE06 missed the measured gap, mostly an edge of absorption, by 0.7 eV on average, and was usually too wide.", "The remaining notes are on the crystal's structure and ground state.", "In our tests on oxides, the gap in r²SCAN with a U missed measured ones by 0.5 eV on average, and was about as often too wide as too narrow.", "r²SCAN+U can choose the wrong magnetic order, or give one to a crystal that really has none.", "With a U, an order of the d orbitals can distort a crystal far more than it really does."], "caution": "Some of these results are doubtful; see the notes after them.", "structure": {"cell": {"a": 5.812, "c": 7.888}, "sites": [["Ba", "4d", 0, 0.5, 0.25], ["Co", "2a", 0, 0, 0], ["Nb", "2b", 0, 0, 0.5], ["O", "4e", 0, 0, 0.2416], ["O", "8h", 0.259, 0.259, 0]], "relaxed_in": "r²SCAN+U (U = 2.3 eV on Co)", "starting_structure": "a calculated one from the Materials Project"}, "values": {"refractive_index_at_long_wavelengths": 2.3, "electronic_permittivity": 5.3, "refractive_index_at_589_nm": 2.46, "refractive_index_at_589_nm_by_polarisation": {"across c": 2.36, "along c": 2.65}, "birefringence_at_long_wavelengths": 0.167, "birefringence_at_589_nm": 0.298, "abbe_number": null, "onset_of_direct_absorption_at_1_per_μm_eV": 2.66, "onset_above_band_gap_eV": 0.07, "onset_of_direct_absorption_at_10_per_μm_eV": 2.86, "direct_absorption_at_589_nm_per_μm": 0, "efficiency_of_an_ideal_solar_cell_0.5_μm_thick_by_direct_absorption_percent": 9.4}, "ground_state": {"method": "r²SCAN+U", "program": "dft", "energy_above_hull_meV_per_atom": 27, "magnetic_order": "antiferromagnetic", "kind_of_order_is_decided_in_this_method": false}, "notes_on_the_results": {"notes": ["Every transition is moved up by 1.09 eV, which makes the least direct gap 2.62 eV, as in HSE06. The band gap in HSE06 is 2.59 eV, and without phonons nothing is absorbed between the two.", "The transition across r²SCAN+U's least direct gap is weak: its Kane energy 2|p|²/m is 0.19 eV, as a mean over polarisations (0.08 across c and 0.42 along c). The first transition at that point whose mean Kane energy is 1 eV or more lies 1.92 eV higher.", "Some polarisation reaches 1 per μm at 2.63 eV, and at 2.82 eV all of them do, a spread of 0.19 eV. By axis, it is first reached at 2.68 eV across c and 2.64 eV along c.", "Up to 10 eV, the mean ε₂, smoothed by 0.1 eV, has peaks of 6.1 at 3.9 eV, 2.7 at 4.8 eV and 8.4 at 6.4 eV.", "The mean index rises by 0.2088 from 656 to 486 nm, for an Abbe number of 7.0, which doesn't count, since the crystal absorbs at or near those wavelengths.", "Sunlight (AM1.5G) offers 5.1 mA/cm² above the band gap of 2.59 eV, of which a film 500 nm thick on a mirror, with no reflection at its front, absorbs 4.5. With only the radiative loss of a perfect absorber with that gap, a film's efficiency would be 9.4%.", "The order of its spins splits polarisations that the given structure makes alike, so the spread of the onsets is unsure, and the birefringence may owe something to that order.", "The remaining notes are on the crystal's structure and ground state.", "The crystal's relaxation began in space group Fm-3m with 10 atoms in the primitive cell, and didn't keep that symmetry.", "The crystal lies 27 meV per atom above another structure of this formula, one built by analogy with a form of Ba₂CrNbO₆, in space group P6_3/mmc."]}, "run_times": {"this_property": ["HSE06 single point with band energies (20 atoms, 30 k-points, bands at 5 k-points, spin-polarised): 57 s on 16 vCPUs (AMD EPYC).", "r²SCAN+U single point with independent-particle optics (20 atoms, 192 k-points, 185 bands, k·p interpolation between the k-points, spin-polarised): 3.1 min on 16 vCPUs (Intel Xeon).", "r²SCAN+U single point with independent-particle optics (20 atoms, 192 k-points, 1 k-point for the optics, 69 empty bands, spin-polarised): 68 s on 16 vCPUs (AMD EPYC).", "Together these used 82 vCPU-minutes."]}}